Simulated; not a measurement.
{"formula": "Hf4S", "space_group": "P2/c", "property": "relaxed structure and formation energy", "method": {"name": "r²SCAN", "program": "dft", "known_error": "On compounds other than oxides and halides in our tests, it missed measured formation enthalpies by 0.06 eV per atom and volumes by 1.6% on average. Its competing phases and elements may have used any of our builds. Put on one zero, their energies agreed within 0.13 meV per atom in nine of ten, but about one magnetic run in fifty ended in another state."}, "notes": ["A learned potential took the relaxation's first steps, and DFT finished it. No distortion of lower symmetry was looked for, except any that an order of spins or orbitals brings, so the crystal may be unstable against one.", "The values with spin–orbit coupling rest on a further run, with no atom moved. All the others leave it out.", "The hull is built from a list of measured and predicted phases of these elements, in the same method. Most of those were relaxed by a learned potential and then loosely by DFT, which in a few left the potential's cell as it was.", "In our tests the cohesive energies of 22 transition metals missed by 0.4 eV per atom on average, and a compound carries its elements' errors in proportion.", "The states at the Fermi level are averaged over about 0.1 eV.", "A label such as Hf1 counts that element's sites, in the structure's order.", "The formation energy is relative to hcp Hf and orthorhombic S₈.", "Our list of phases has no other structure of this formula, so none was compared."], "structure": {"cell": {"a": 5.532, "b": 6.617, "c": 5.776, "beta": 90.07}, "sites": [["Hf", "4g", 0.2785, 0.1124, 0.4148], ["Hf", "4g", 0.2872, 0.3667, 0.9151], ["S", "2e", 0, 0.3739, 0.25]], "relaxed_in": "r²SCAN", "before_relaxation": {"source": "a calculated one from the Alexandria database", "space_group": "P2/c", "cell": {"a": 5.547, "b": 6.638, "c": 5.782, "beta": 90.13}, "sites": [["Hf", "4g", 0.2779, 0.1119, 0.4156], ["Hf", "4g", 0.2864, 0.3662, 0.9146], ["S", "2e", 0, 0.3735, 0.25]]}}, "values": {"formation_energy_eV_per_atom": -0.625, "energy_above_hull_meV_per_atom": 77, "cohesive_energy_eV_per_atom": 6.31, "band_gap_eV": 0.0, "states_at_fermi_level_per_eV_per_atom": 0.52, "unenhanced_sommerfeld_coefficient_mJ_per_K2_per_mol_of_atoms": 1.22, "density_g_per_cm3": 11.72, "volume_Å3_per_atom": 21.14, "magnetic_order": "none", "formation_energy_with_spin_orbit_eV_per_atom": -0.625, "band_gap_with_spin_orbit_eV": 0.0, "states_at_fermi_level_with_spin_orbit_per_eV_per_atom": 0.53, "dimensions_of_bonding": 3, "is_polar": false, "nearest_neighbours_Å": {"Hf–S": 2.5}, "neighbours": {"Hf1": "1 S at 2.50 Å and 12 Hf at 3.03 to 3.69 Å", "Hf2": "2 S at 2.51 and 2.53 Å (83° apart) and 12 Hf at 3.03 to 3.77 Å", "S": "6 Hf (2 at 2.50, 2 at 2.51 and 2 at 2.53 Å) [SHf₆ octahedron, angles 84 to 97°]"}, "lowest_mixture_of_other_formulas": [{"formula": "Hf2S", "space_group": "P6_3/mmc", "share_of_atoms": 0.6, "formation_energy_eV_per_atom": -1.17, "structure_is_from": "the Materials Project"}, {"formula": "Hf", "share_of_atoms": 0.4}], "energy_above_that_mixture_meV_per_atom": 77}, "notes_on_the_results": {"notes": ["No lower state came from starting with parallel spins."]}, "run_times": {"relaxation_and_ground_state": ["The learned potential PET-MAD, first guess at the structure, which DFT may not use (10 atoms): 10 s on 4 vCPUs (AMD EPYC).", "r²SCAN single point, 5 runs (10 atoms): from 19 s (48 k-points, spin-polarised) to 49 s (420 k-points) on 4 vCPUs, summing to 3.0 min.", "r²SCAN relaxation (10 atoms, 200 k-points, 6 steps): 38 s on 4 vCPUs (AMD EPYC 9R45).", "r²SCAN single point with band energies (10 atoms, 200 k-points, bands at 324 k-points): 57 s on 4 vCPUs (Intel Xeon 6975P-C).", "r²SCAN single point with density of states (10 atoms, 90 k-points, 720-point k-mesh for the density of states): 46 s on 4 vCPUs (Intel Xeon 6975P-C).", "r²SCAN+SOC single point with density of states (10 atoms, 90 k-points, 720-point k-mesh for the density of states): 58 s on 16 vCPUs (AMD EPYC).", "Together these used 37 vCPU-minutes."]}}